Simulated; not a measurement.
{"formula": "Na7O2I3", "space_group": "Cmmm", "property": "relaxed structure and formation energy", "method": {"name": "r²SCAN+rVV10", "program": "dft", "known_error": "On layered crystals in our tests, it missed measured formation enthalpies by 0.08 eV per atom and volumes by 1.9% on average. Its competing phases and elements may have used any of our builds. Put on one zero, their energies agreed within 0.13 meV per atom in nine of ten, but about one magnetic run in fifty ended in another state."}, "notes": ["A learned potential took the relaxation's first steps, and DFT finished it. No distortion of lower symmetry was looked for, except any that an order of spins or orbitals brings, so the crystal may be unstable against one.", "The values with spin–orbit coupling rest on a further run, with no atom moved. All the others leave it out.", "The hull is built from a list of measured and predicted phases of these elements, in the same method. Most of those were relaxed by a learned potential and then loosely by DFT, which in a few left the potential's cell as it was.", "A label such as Na1 counts that element's sites, in the structure's order.", "The formation energy is relative to bcc Na, O₂ molecules and solid I₂.", "The gap in r²SCAN+rVV10 is typically 20 to 30% too narrow, by our tests."], "values": {"formation_energy_eV_per_atom": -1.432, "energy_above_hull_meV_per_atom": 24, "cohesive_energy_eV_per_atom": 2.93, "band_gap_eV": 2.61, "gap_is_direct": true, "least_direct_gap_eV": 2.61, "density_g_per_cm3": 3.41, "volume_Å3_per_atom": 23.25, "magnetic_order": "none", "formation_energy_with_spin_orbit_eV_per_atom": -1.425, "band_gap_with_spin_orbit_eV": 2.59, "least_direct_gap_with_spin_orbit_eV": 2.59, "dimensions_of_bonding": 2, "is_polar": false, "nearest_neighbours_Å": {"Na–O": 2.25, "Na–I": 3.25}, "neighbours": {"Na1": "2 O at 2.32 Å (180° apart) and 4 I at 3.25 Å [NaO₂I₄ octahedron]", "Na2": "1 O at 2.25 Å, 4 Na (2 at 3.19 and 2 at 3.21 Å) and 4 I at 3.26 Å", "Na3 and Na4": "2 O at 2.29 to 2.31 Å (179° apart), 8 Na at 3.19 to 3.29 Å and 4 I at 3.28 to 3.36 Å [NaO₂I₄ octahedron, angles 86 to 93°]", "O": "6 Na at 2.25 to 2.32 Å", "I1": "12 Na (4 at 3.25, 4 at 3.28 and 4 at 3.29 Å)", "I2": "8 Na (4 at 3.26, 2 at 3.35 and 2 at 3.36 Å)"}, "lowest_mixture_of_other_formulas": [{"formula": "Na4OI2", "space_group": "I4/mmm", "share_of_atoms": 0.583, "formation_energy_eV_per_atom": -1.464, "structure_is_from": "the Materials Project"}, {"formula": "Na3OI", "space_group": "Pm-3m", "share_of_atoms": 0.417, "formation_energy_eV_per_atom": -1.444, "structure_is_by_analogy": true}], "energy_above_that_mixture_meV_per_atom": 24}, "structure": {"cell": {"a": 4.616, "b": 26.445, "c": 4.572}, "sites": [["Na", "2a", 0, 0, 0], ["Na", "4i", 0, 0.1729, 0], ["Na", "4i", 0, 0.4113, 0], ["Na", "4j", 0, 0.0888, 0.5], ["O", "4i", 0, 0.0879, 0], ["I", "2c", 0.5, 0, 0.5], ["I", "4j", 0, 0.3188, 0.5]], "relaxed_in": "r²SCAN+rVV10", "before_relaxation": {"source": "a calculated one from the Alexandria database", "space_group": "Cmmm", "cell": {"a": 4.683, "b": 28.069, "c": 4.661}, "sites": [["Na", "2a", 0, 0, 0], ["Na", "4i", 0, 0.1658, 0], ["Na", "4i", 0, 0.4142, 0], ["Na", "4j", 0, 0.0858, 0.5], ["O", "4i", 0, 0.0845, 0], ["I", "2c", 0.5, 0, 0.5], ["I", "4j", 0, 0.3238, 0.5]]}}, "notes_on_the_results": {"notes": ["Through its 2 O and 4 I, Na1 shares faces with 8 Na, edges with 4 Na, and corners with 22 Na (Na–O/I–Na 119 to 180°). Through its 1 O and 4 I, Na2 shares faces with 4 Na, edges with 4 Na, and corners with 13 Na (Na–O/I–Na 116 to 180°). Through their 2 O and 4 I, Na3 and Na4 each share faces with 8 Na, edges with 3 Na, and corners with 16 Na (Na–O/I–Na 116 to 180°).", "The strongest bonds, judged by their lengths, form layers, and the shortest contact between those is I–I at 4.31 Å.", "Another structure of this formula, one from OQMD in space group I4/mmm, lies 24 meV per atom below the crystal. That structure has a formation energy of −1.456 eV per atom and 22.4 Å³ per atom, and is listed with 12 atoms in its primitive cell. On its own mesh of k-points, that structure's gap is 2.9 eV in r²SCAN+rVV10.", "No moments survive from a start with parallel spins.", "The band gap is direct, at Γ. The valence bands are as high at the zone-boundary point k = (0, 1, 0), to within 0.01 eV. Here k is in the reciprocal axes of the conventional cell."]}, "run_times": {"relaxation_and_ground_state": ["The learned potential PET-MAD, first guess at the structure, which DFT may not use (12 atoms): 18 s on 4 vCPUs (AMD EPYC).", "r²SCAN+rVV10 single point, 2 runs (12 atoms): 14 s (36 k-points) and 21 s (30 k-points, spin-polarised) on 4 vCPUs (Intel Xeon).", "r²SCAN+rVV10 relaxation (12 atoms, 30 k-points, 6 steps): 27 s on 4 vCPUs (Intel Xeon).", "r²SCAN+rVV10 relaxation (12 atoms, 128 k-points, 2 steps): 12 s on 16 vCPUs (Intel Xeon).", "r²SCAN+rVV10 single point with band energies (12 atoms, 30 k-points, bands at 84 k-points): 13 s on 16 vCPUs (Intel Xeon).", "r²SCAN+rVV10 single point with band energies (12 atoms, 30 k-points, bands at 20 k-points): 19 s on 4 vCPUs (Intel Xeon).", "r²SCAN+rVV10+SOC single point with band energies (12 atoms, 36 k-points, bands at 10 k-points): 14 s on 16 vCPUs (Intel Xeon).", "Together these used 17 vCPU-minutes."]}}